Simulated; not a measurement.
{"formula": "TlMnCrO6", "space_group": "C2", "property": "refractive index and optical absorption", "method": {"name": "r²SCAN+U by independent particles, moved to HSE06's gap, without excitons, local fields, phonons or spin–orbit coupling", "program": "dft", "known_error": "We have no test on magnets, and in our tests on 54 other crystals with direct gaps over 1.2 eV, it missed the refractive index measured below the gap by 3% on average."}, "notes": ["HSE06 can hold up moments and open a false gap in a compound that is really a metal, as many with one d electron or a mixed valence are.", "The onsets share the error of HSE06's gap. In our tests on 44 magnetic insulators of 3d metals, HSE06 missed the measured gap, mostly an edge of absorption, by 0.7 eV on average, and was usually too wide.", "Coordinates of k are in the reciprocal axes of the conventional cell.", "The remaining notes are on the crystal's structure and ground state.", "In our tests on oxides, the gap in r²SCAN with a U missed measured ones by 0.5 eV on average, and was about as often too wide as too narrow.", "r²SCAN+U can choose the wrong magnetic order, or give one to a crystal that really has none."], "caution": "Some of these results are doubtful; see the notes after them.", "values": {"refractive_index_at_long_wavelengths": 3.28, "electronic_permittivity": 10.8, "refractive_index_at_589_nm": 2.88, "refractive_index_at_589_nm_by_polarisation": {"at 18° from a": 2.61, "along b": 2.73, "at 19° from c": 3.38}, "birefringence_at_long_wavelengths": 0.412, "birefringence_at_589_nm": 0.763, "abbe_number": null, "onset_of_direct_absorption_at_1_per_μm_eV": 1.35, "onset_above_band_gap_eV": 0.08, "onset_of_direct_absorption_at_10_per_μm_eV": 1.41, "direct_absorption_at_589_nm_per_μm": 36, "efficiency_of_an_ideal_solar_cell_0.5_μm_thick_by_direct_absorption_percent": 31.1}, "structure": {"cell": {"a": 4.923, "b": 8.605, "c": 4.692, "beta": 91.11}, "sites": [["Tl", "2a", 0, 0, 0], ["Mn", "2b", 0, 0.6631, 0.5], ["Cr", "2b", 0, 0.3354, 0.5], ["O", "4c", 0.1257, 0.4951, 0.2817], ["O", "4c", 0.1831, 0.1827, 0.2776], ["O", "4c", 0.1903, 0.8114, 0.2836]], "relaxed_in": "r²SCAN+U (U = 1.7 eV on Mn and 1 eV on Cr)", "starting_structure": "a calculated one from the Alexandria database"}, "ground_state": {"method": "r²SCAN+U", "program": "dft", "energy_above_hull_meV_per_atom": 75, "magnetic_order": "ferromagnetic"}, "notes_on_the_results": {"notes": ["Every transition is moved up by 1.14 eV, which makes the least direct gap 1.35 eV, as in HSE06. The band gap in HSE06 is 1.27 eV, and without phonons nothing is absorbed between the two.", "The transition across r²SCAN+U's least direct gap, at a point near k = (0.38, 0, 0.15), is weak: its Kane energy 2|p|²/m is 0.12 eV, as a mean over polarisations. No transition at that point up to 3.0 eV higher has a mean Kane energy of 1 eV. But absorption is strong just above that gap, so the transition across the least direct gap doesn't describe the edge.", "Some polarisation reaches 1 per μm at 1.35 eV, and at 1.44 eV all of them do, a spread of 0.09 eV. The first polarisation lies along b and the last at 15° from c, 90° apart.", "Up to 8 eV, the mean ε₂, smoothed by 0.1 eV, has peaks of 14 at 1.7 eV and 8.9 at 5.4 eV.", "Light of 589 nm lies above the direct gap, so the index there is the real part of a complex one, which we haven't tested and which can change fast with the wavelength. The mean index doesn't rise from 656 nm to 486, where it is 2.97 and 2.17, so it has no Abbe number.", "Sunlight (AM1.5G) offers 36.8 mA/cm² above the band gap of 1.27 eV, of which a film 500 nm thick on a mirror, with no reflection at its front, absorbs 34.7 by direct transitions. With only the radiative loss of a perfect absorber with that gap, a film's efficiency would be 31.1%. That is as uncertain as the absorption near the edge.", "The shift exceeds the gap that it corrects, so the strength of the absorption near the edge is uncertain. Where that absorption is strong, the index is uncertain too, even at long wavelengths. In a magnet one shift for all transitions is crude, and those within an ion's own shell, which colour many such crystals, are missing. If p, d or f levels of Tl form a band edge, spin–orbit coupling mixes them, which can brighten a weak or forbidden transition, though not one that parity forbids, and can shrink the spread between polarisations."]}, "run_times": {"this_property": ["HSE06 single point with band energies (9 atoms, 80 k-points, bands at 8 k-points, spin-polarised): 51 s on 16 vCPUs (Intel Xeon).", "r²SCAN+U single point with independent-particle optics (9 atoms, 8×8×8 k-mesh, 75 bands, k·p interpolation between the k-points, spin-polarised): 87 s on 16 vCPUs (Intel Xeon).", "r²SCAN+U single point with independent-particle optics (9 atoms, 8×8×8 k-mesh, 1 k-point for the optics, 21 empty bands, spin-polarised): 46 s on 16 vCPUs (Intel Xeon).", "Together these used 49 vCPU-minutes."]}}